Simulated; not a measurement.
{"formula": "YAu8Ga2", "space_group": "C2/m", "property": "plasma frequency and Fermi velocity", "method": {"name": "r²SCAN", "program": "The DFT code and BoltzTraP2 26.3.1", "known_error": "In our tests on 28 metals, its plasma frequencies missed the measured ones by 13% in the median and were mostly too high, most of all in the magnets Fe and FeSn, at 1.7 and 2.6 times the measured."}, "notes": ["BoltzTraP2 interpolated the bands from 774 irreducible k-points. The sums over the Fermi surface are at 300 K, without spin–orbit coupling. The plasma frequency is Drude's, unscreened. All electrons are taken to have one mean free path λ, which isn't calculated. Correlations that make electrons heavier are left out."], "values": {"plasma_frequency_eV": 4.83, "rms_fermi_velocity_1e5_m_per_s": 7.73, "resistivity_times_mean_free_path_1e-16_ohm_m2": 17.6, "lowest_plasma_frequency_eV": 3.61, "highest_plasma_frequency_eV": 6.22, "resistivity_times_mean_free_path_along_best_axis_1e-16_ohm_m2": 11.4, "resistivity_times_mean_free_path_along_worst_axis_1e-16_ohm_m2": 27.2}, "structure": {"cell": {"a": 14.143, "b": 4.226, "c": 7.806, "beta": 119.08}, "sites": [["Y", "2a", 0, 0, 0], ["Au", "4i", 0.097, 0, 0.4701], ["Au", "4i", 0.1831, 0, 0.8946], ["Au", "4i", 0.3344, 0, 0.7057], ["Au", "4i", 0.4594, 0, 0.2535], ["Ga", "4i", 0.2793, 0, 0.293]], "relaxed_in": "r²SCAN", "starting_structure": "a calculated one from the Alexandria database"}, "ground_state": {"method": "r²SCAN", "program": "dft", "energy_above_hull_meV_per_atom": 39, "magnetic_order": "none"}, "notes_on_the_results": {"notes": ["The plasma frequency is 6.22 eV along b, 4.28 at 17° from [10−1] and 3.61 at 19° from [101], with a root mean square of 4.83. On their own k-mesh, these sums have 0.28 states per eV and atom at the Fermi level.", "The resistivity times λ is 11.4 × 10⁻¹⁶ Ω m² along b, 21.8 at 14° from [10−1] and 27.2 at 21° from [101], with a harmonic mean of 17.6."]}, "run_times": {"this_property": ["r²SCAN single point with band energies, 5 runs (11 atoms, 225 k-points): from 13 s (bands at 112 k-points) to 37 s (bands at 774 k-points) on 16 vCPUs, summing to 2.0 min.", "BoltzTraP2, band interpolation and Boltzmann transport, 3 runs (11 atoms, 5 bands): from 7 s (112 irreducible k-points) to 10 s (774 irreducible k-points) on 4 vCPUs (AMD EPYC), summing to 26 s.", "Together these used 33 vCPU-minutes."]}}